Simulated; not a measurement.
{"film": "amorphous Ga–Zn oxide (Ga:Zn = 1:2)", "defect": "two H in an oxygen vacancy", "method": "Plane-wave PAW DFT in VASP 6.6.1, with the potentials In_d, Ga_d_GW, Zn, O and H, at 450 eV, in a periodic amorphous cell of about 72 metal atoms, made self-consistent at the one k-point (¼, ¼, ¼). Each run begins with a rough one in PBEsol, which in a charged cell gives a BRMIX warning, as it starts from neutral atoms. Every run is a single point at a structure that r²SCAN relaxed in our DFT code, in a cell that a learned potential had quenched. A defect's structure is a minimum from a search about one site. It needn't be the lowest there, nor its charge the stable one. The cell has one defect for about 100 O, and a uniform background cancels any charge. Its O are matched to the perfect film's by the least movement, which also names any vacant site, and a distance from the defect is from the nearest of that site and its H. r²SCAN and LAK are meta-GGAs, and HSE06 is a screened hybrid. A quadrupole coupling, as NMR sees it, is C_Q = eQV_zz/h, where V_zz is the largest principal value in size of the electric field gradient at the nucleus, with the atoms at rest and no spin. η is that tensor's asymmetry, from 0 to 1, and near 1 the sign of C_Q means little. Q is 2.85783 for ²H, −25.58 for ¹⁷O, 772 for ¹¹⁵In, 107 for ⁷¹Ga and 122 for ⁶⁷Zn, in mb (Pyykkö, Mol. Phys. 116, 1328, 2018), the last good to 8%. The cores are frozen, so their polarisation is left out. The atoms described are any H, any hydroxyl's O, the nearest metal to any H on metal and, where electrons are trapped, the nearby metal or pair of metals whose spheres gain most s electrons in r²SCAN. Beside an H, those must also match the metals that hold the electrons in our DFT code. If that leaves no O or no metal, the most changed one is added, which is that within 4 Å whose 1s level the defect moves most, up or down. In, Ga and Zn count as bonded to O within 2.65, 2.35 and 2.5 Å, and to H within 2.45, 2.2 and 2.25, and H to O within 1.3.", "film's_making": "The film is modelled by 7 cubic, periodic and stoichiometric cells of 156 atoms, with no surface and no hydrogen of their own. A learned potential cooled each from a melt, at 30 K/ps from 1,900 to 700 K, at no pressure. Most compositions were cooled more slowly, but those like this one then tend to crystallise. 1 more of this film's cells was dropped for beginning to crystallise. r²SCAN relaxed the cells to zero pressure, though a cube keeps a shear stress of about 1 GPa, and aged them: it put a vacancy (neutral, and +2) or a proton at each O, or a hydride beside each metal atom, relaxed, undid that and relaxed again, and kept any form that was over 0.04 eV lower with no O–O or metal–metal bond. A wider search can still find lower ones. A sputtered or ALD film isn't made so, and its structure may differ.", "known_errors": "Against PySCF's r²SCAN with all electrons in 11 small molecules, the gradients at In, Ga and Zn were on average 10 to 12% too small with the usual potentials, and 2 to 4% with semicore ones, which free the next s and p shells. With either they were about 4% too small at O, and 3% too large at H. In four cells of amorphous InGaZnO₄, semicore potentials raised In's by 10%, Ga's by 9% and Zn's by 4%. No value here is corrected for that. In five defects' cells with the usual potentials, a cutoff of 600 eV or four k-points moved an element's in r²SCAN by under 1% on average. No larger cell was tried, and no second code has repeated a film.", "lab_check": "Against seven measured couplings of Zn, Ga and O in crystalline oxides and hydroxides, r²SCAN's median miss was 20%, which misses our bar of 15%, LAK's 20% and HSE06's 18%. r²SCAN's were 20 to 26% too small at three Ga, 43% at the one Zn, and up to 17% too large at three O. With semicore potentials, which we tried afterwards, its median miss was 18%. We found none at In or H, or in a film.", "series": "Quadrupole couplings: pairs of H in oxygen vacancies in amorphous Ga–Zn oxide (Ga:Zn = 1:2)", "cell": {"name": "cell 2, site 131", "atoms_with_no_defect": "Ga24 Zn48 O84", "side_Å": 12.45, "film's_density_g/cm³": 5.14}, "charge": "0", "hydrogen_is": "two H on metals", "metals_about_the_vacant_site_in_the_perfect_film": "Ga2Zn", "atoms_within_4_Å_of_the_defect_or_described_below,_by_their_numbers_in_this_cell,_xyz_in_Å": "the vacant site: -0.72 0.60 -1.86; H 155: 0.00 0.00 0.00; H 156: -1.00 0.66 -2.11; Ga 23: -2.31 1.27 -1.33; Zn 59: 0.13 1.60 0.41; Zn 53: 1.07 -1.02 0.79; Zn 37: -1.47 -0.81 -3.01; Zn 41: 0.46 1.34 -3.91; O 98: 0.00 -0.52 2.61; O 84: -1.69 2.15 0.13; O 79: 2.71 -0.29 -0.18; O 123: -0.56 -0.28 -4.67; O 122: -2.96 2.61 -2.37; O 141: -3.34 -0.38 -3.32; O 110: -3.32 -0.09 -0.49; O 112: 0.77 -2.82 0.01; O 81: 1.44 2.46 -0.67; O 104: -1.63 -2.27 -1.71; Zn 26: -2.44 -1.78 -0.03; O 115: 2.23 0.77 -2.97; Ga 2: 2.64 1.20 -1.25; O 130: 0.80 -1.95 -3.04; O 145: 0.18 2.46 2.17; O 76: -1.35 2.43 -4.88; Ga 0: -0.74 1.16 3.09; Ga 4: 0.06 -2.95 -1.73; O 140: 0.72 3.29 -3.46; O 142: -1.96 -2.56 1.74; Ga 20: 1.12 3.90 -1.81; O 96: 2.76 -1.54 2.11; Zn 50: -4.67 -0.70 -2.00; Ga 18: -1.15 -1.87 3.26; Zn 60: -2.34 4.35 -1.70; Zn 30: 2.53 -1.19 -3.25; O 151: -2.58 1.22 2.76; Zn 49: -1.33 0.77 -6.09", "about_this_form": ["The film doesn't go back once this defect is undone, so its changes include a lasting rearrangement."], "nuclei": [{"nucleus": "²H of atom 155", "is": "an H on metal", "neighbours_(and_how_many_O_each_metal_has)": "Zn at 1.66 Å (3 O), Zn at 1.68 Å (4 O); nearest O at 2.66 and 2.73 Å", "C_Q_MHz": {"r²SCAN": 0.055, "LAK": 0.056, "HSE06": 0.057}, "η": {"r²SCAN": 0.65, "LAK": 0.65, "HSE06": 0.65}}, {"nucleus": "²H of atom 156", "is": "an H on metal", "neighbours_(and_how_many_O_each_metal_has)": "Ga at 1.64 Å (3 O), Zn at 1.78 Å (3 O); nearest O at 2.77 and 2.78 Å", "C_Q_MHz": {"r²SCAN": 0.054, "LAK": 0.056, "HSE06": 0.056}, "η": {"r²SCAN": 0.63, "LAK": 0.62, "HSE06": 0.65}}, {"nucleus": "¹⁷O of atom 115", "is": "the most changed O within 4 Å", "neighbours_(and_how_many_O_each_metal_has)": "Ga at 1.82 Å (4 O), Zn at 2.00 Å (4 O), Zn at 2.09 Å (5 O), Ga at 2.14 Å (5 O)", "from_the_defect_Å": 3.15, "in_the_perfect_film": "Ga at 1.88 Å (4 O), Ga at 1.88 Å (4 O), Ga at 2.08 Å (5 O), Zn at 2.10 Å (4 O)", "moved_from_there_Å": 1.33, "in_the_perfect_film_in_r²SCAN": {"C_Q_MHz": 2.15, "η": 0.66}, "C_Q_MHz": {"r²SCAN": -2.99, "LAK": -2.84, "HSE06": -3.13}, "η": {"r²SCAN": 0.21, "LAK": 0.2, "HSE06": 0.22}}, {"nucleus": "⁶⁷Zn of atom 59", "is": "the nearest metal to an H on metal", "neighbours": "O at 1.91, 1.92 and 1.95 Å; H at 1.66 Å; nearest metal Zn at 2.81 Å", "from_the_defect_Å": 1.66, "in_the_perfect_film": "O at 1.94, 1.96, 1.97 and 1.98 Å; nearest metal Zn at 2.82 Å", "moved_from_there_Å": 1.95, "in_the_perfect_film_in_r²SCAN": {"C_Q_MHz": -22.0, "η": 0.59}, "C_Q_MHz": {"r²SCAN": 13.6, "LAK": 14.0, "HSE06": 13.9}, "η": {"r²SCAN": 0.4, "LAK": 0.36, "HSE06": 0.38}}, {"nucleus": "⁷¹Ga of atom 23", "is": "the nearest metal to an H on metal", "neighbours": "O at 1.82, 1.82 and 1.88 Å; H at 1.64 Å; nearest metal Zn at 2.80 Å", "from_the_defect_Å": 1.64, "in_the_perfect_film": "O at 1.79, 1.85, 1.85 and 1.86 Å; nearest metal Zn at 3.07 Å", "moved_from_there_Å": 0.51, "in_the_perfect_film_in_r²SCAN": {"C_Q_MHz": -11.7, "η": 0.26}, "C_Q_MHz": {"r²SCAN": 11.9, "LAK": 11.9, "HSE06": 12.5}, "η": {"r²SCAN": 0.96, "LAK": 0.97, "HSE06": 0.98}}], "other_atoms_within_4_Å": {"columns": "the atom (and its neighbours), its distance from the defect in Å, C_Q in MHz in the perfect film in r²SCAN, the same here in r²SCAN, LAK and HSE06, and η here in r²SCAN", "rows": ["Zn 53 (4 O and 1 H, was 4 O) 1.68 8.9 -10.3 -10.7 -10.9 0.75", "Zn 37 (3 O and 1 H, was 5 O) 1.78 -15.7 22.6 22.7 22.7 0.66", "Zn 41 (5 O, was 4 O) 2.42 17.5 -13.7 -14.0 -14.2 0.66", "O 98 (Ga2Zn2, was Ga2Zn) 2.66 5.77 3.75 3.55 3.87 0.64", "O 84 (GaZn2, was Ga2Zn2) 2.70 -2.75 4.31 4.04 4.45 0.95", "O 79 (Ga2Zn2, was GaZn2) 2.73 5.51 -2.48 -2.35 -2.60 0.83", "O 123 (Zn4) 2.77 3.81 2.55 2.46 2.67 0.05", "O 122 (GaZn3, was GaZn2) 2.78 4.66 2.69 2.59 2.75 0.82", "O 141 (GaZn2) 2.84 4.99 4.46 4.14 4.62 0.36", "O 110 (GaZn3) 2.92 1.82 -2.53 -2.44 -2.63 0.64", "O 112 (Ga2Zn) 2.92 5.56 5.26 4.93 5.45 0.44", "O 81 (Ga2Zn, was Ga2Zn2) 2.93 2.44 4.29 4.01 4.48 0.56", "O 104 (GaZn2, was Ga2Zn2) 3.02 -1.78 3.06 2.84 3.19 0.18", "Zn 26 (4 O) 3.02 -18.5 12.9 13.3 13.3 0.83", "Ga 2 (4 O) 3.16 26.5 15.1 15.0 15.5 0.29", "O 130 (GaZn2, was GaZn3) 3.19 3.74 3.70 3.48 3.85 0.87", "O 145 (GaZn2) 3.28 5.04 -4.18 -4.01 -4.31 0.83", "O 76 (GaZn3, was GaZn2) 3.31 5.16 4.22 3.90 4.38 0.38", "Ga 0 (4 O, was 5 O) 3.38 -9.8 -6.3 -6.3 -6.6 0.72", "Ga 4 (4 O) 3.42 13.1 11.9 11.8 12.4 0.59", "O 140 (Ga2Zn, was Ga2) 3.43 -4.66 5.03 4.66 5.21 0.47", "O 142 (GaZn3) 3.66 2.40 -3.04 -2.86 -3.16 0.92", "Ga 20 (4 O, was 5 O) 3.78 27.8 13.3 13.2 13.7 0.64", "O 96 (GaZn3) 3.80 -2.43 2.93 2.78 3.06 0.85", "Zn 50 (4 O) 3.92 26.8 -22.1 -22.4 -23.2 0.94", "Ga 18 (4 O) 3.93 -10.7 14.4 14.5 15.0 0.20", "Zn 60 (4 O) 3.95 20.3 19.4 19.8 19.7 0.53", "Zn 30 (4 O) 3.96 26.9 30.3 30.8 30.6 0.39", "O 151 (GaZn2, was GaZn3) 3.97 -2.61 4.46 4.15 4.62 0.88", "Zn 49 (4 O) 4.00 -19.9 21.3 21.8 21.6 0.34"]}, "run_times": ["r²SCAN ground state, with core levels and field gradients, in VASP, 2 runs (156 to 157 atoms): 499 to 521 s each on 16 vCPUs (AMD EPYC, Intel Xeon).", "LAK ground state, with core levels and field gradients, in VASP (157 atoms): 487 s on 16 vCPUs (Intel Xeon).", "HSE06 ground state, with core levels and field gradients, in VASP (157 atoms): 2,711 s on 16 vCPUs (AMD EPYC)."]}